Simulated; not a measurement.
{"formula": "CaB2O(OH)6·2H2O", "space_group": "P-1", "property": "vacancy", "of": {"defect": "Ca vacancy", "charge": 0}, "method": {"name": "r²SCAN+rVV10 supercell, relaxed in a fixed cell", "program": "dft", "known_error": "In 25 pure metals the vacancy's energy was 0.3 eV from the measured one on average and up to 1.1 eV off, and five vacancies other than O's in compounds with a gap were 0.2 to 1.1 eV too low; no alloy or metallic compound was checked, and of magnetic compounds only two oxides, whose O vacancies were 0.3 and 0.9 eV too high."}, "notes": ["It is in a supercell of 132 atoms that repeats every 8.9 Å.", "In the compound the chemical potential of Ca is at most its element's, and wherever it is lower, the vacancy costs less by as much.", "Only the neutral defect was calculated, though in a crystal with a gap a charged one may cost less.", "The remaining notes are on the crystal's structure and ground state.", "The gap in r²SCAN+rVV10 is typically 20 to 30% too narrow, by our tests."], "caution": "Some of these results are doubtful; see the notes after them.", "values": {"formation_energy_with_its_atom_put_in_its_element_eV": 10.78, "element_as": "fcc Ca (space group Fm-3m)", "change_of_net_moment_muB": 0.0}, "structure": {"cell": {"a": 6.451, "b": 7.709, "c": 8, "alpha": 68.81, "beta": 68.27, "gamma": 74.08}, "sites": [["Ca", "2i", 0.0952, 0.501, 0.2366], ["H", "2i", 0.0873, 0.1766, 0.6062], ["H", "2i", 0.1525, 0.7513, 0.4205], ["H", "2i", 0.2106, 0.1952, 0.0451], ["H", "2i", 0.1781, 0.8999, 0.0422], ["H", "2i", 0.2625, 0.9954, 0.2731], ["H", "2i", 0.3063, 0.934, 0.4763], ["H", "2i", 0.3805, 0.982, 0.6937], ["H", "2i", 0.4078, 0.2663, 0.7043], ["H", "2i", 0.3975, 0.4197, 0.4464], ["H", "2i", 0.5083, 0.3243, 0.9939], ["B", "2i", 0.1244, 0.8219, 0.8435], ["B", "2i", 0.3499, 0.4991, 0.7926], ["O", "2i", 0.0138, 0.7068, 0.4422], ["O", "2i", 0.1186, 0.0944, 0.1175], ["O", "2i", 0.1522, 0.6461, 0.8058], ["O", "2i", 0.2061, 0.784, 0.006], ["O", "2i", 0.2412, 0.9692, 0.6814], ["O", "2i", 0.3016, 0.3845, 0.6995], ["O", "2i", 0.3557, 0.3832, 0.9857], ["O", "2i", 0.3619, 0.9123, 0.3503], ["O", "2i", 0.4319, 0.4363, 0.3124]], "relaxed_in": "r²SCAN+rVV10", "starting_structure": "a measured one from the Crystallography Open Database"}, "ground_state": {"method": "r²SCAN+rVV10", "program": "dft", "energy_above_hull_meV_per_atom": 0, "magnetic_order": "none"}, "notes_on_the_results": {"notes": ["With no atom moved, it would take 13.11 eV in a run without spin, and perhaps far less with spin.", "Relaxing moves the nearest atoms: 7 O by between 0.59 Å inwards and 0.26 Å outwards. That counts only the distance from the site, and the whole move is up to 1.56 Å. The distances that shorten by 0.4 Å or more, to under 3.6 Å, are 1 O–O from 3.01 to 1.46 Å, 2 H–O from 2.82 to 1.63 Å, 1 B–O from 3.49 to 2.58 Å, 2 H–O from 2.85 to 1.95 Å, 1 H–O from 3.91 to 1.94 Å, 1 H–O from 2.54 to 1.99 Å and 57 more, which may include new bonds. Further out, 5 H move by 0.9 to 1.6 Å.", "The crystal's gap in r²SCAN+rVV10 is 5.89 eV, and the vacancy leaves 2.0 electrons in it, about 0.4 eV above the valence band, and 2.0 empty states in it, about 5.1 eV above the valence band. Further filled levels lie up to about 0.2 eV above the valence band.", "A learned potential (PET-OMat) gave DFT its first guess, and found no other low minimum by pushing the atoms around this vacancy. Four further starting structures for DFT had a new bond between two of the vacancy's anions. One of those gave the lowest form. Also relaxed: the same site from its first guess, 0.66 eV higher (its largest move is H's 1.28 Å); the same site from the undistorted crystal, 0.75 eV higher (its largest move is H's 1.23 Å)."]}, "run_times": {"this_property": ["The learned potential PET-OMat, relaxations of a supercell with a vacancy (131 atoms, 1 defect position): 6.8 min on 16 vCPUs (AMD EPYC).", "r²SCAN+rVV10 relaxation in a fixed cell, 12 runs (8 k-points): from 34 s (131 atoms, 7 steps) to 3.6 min (131 atoms, spin-polarised, 25 steps) on 16 vCPUs (AMD EPYC), summing to 21 min.", "r²SCAN+rVV10 single point, 28 runs: from 6 s (44 atoms, 24 k-points) to 74 s (131 atoms, 8 k-points, spin-polarised) on 16 vCPUs (AMD EPYC), summing to 20 min.", "Together these used 13 vCPU-hours.", "Its runs, timed or not, include those on the perfect crystal, but not any shared ones behind its element's energy."]}}